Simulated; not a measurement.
{"formula": "Ra2PrNbO6", "space_group": "C2/m", "property": "relaxed structure and formation energy", "method": {"name": "r²SCAN", "program": "our DFT code", "known_error": "On compounds of trivalent lanthanides with 4f in the core in our tests, it missed measured volumes by 1.5% and five formation enthalpies by 0.1 eV per atom on average."}, "notes": ["DFT took every step of the relaxation. No distortion of lower symmetry was looked for, except any that an order of spins or orbitals brings, so the crystal may be unstable against one.", "The values with spin–orbit coupling rest on a further run, with no atom moved. All the others leave it out.", "The hull is built from a list of measured and predicted phases of these elements, in the same method. Most of those were relaxed by a learned potential and then loosely by DFT, which in a few left the potential's cell as it was.", "A label such as O1 counts that element's sites, in the structure's order.", "The formation energy is relative to bcc Ra, double hcp Pr, bcc Nb and O₂ molecules.", "Nearly all the compounds of Ra from which the hull is built are copies of like elements' compounds, so a missing competing phase is likelier than usual.", "Pr is calculated as trivalent, with its 4f electrons held in the core, so their moment and levels are left out. Its PAW file is pslibrary's, regenerated with an added f projector that was set by agreement with VASP.", "Holding 4f in the core leaves false steps in formation energy from one lanthanide to the next. In our tests against measurement, and relative to La₂O₃, the sesquioxides in plain r²SCAN are bound too weakly by 0.4 eV for each Pr, 0.25 for Nd and 0.1 for Sm, and too strongly by up to 0.1 for Tb to Er and 0.2 for Tm. Gd's and Lu's, with 4f in the valence, are 0.15 and 0.2 too weak on that scale. The steps are smaller in alloys. The energy above the hull mostly cancels these steps. A frozen 4f shell overstates the lanthanides' contraction. In our r²SCAN tests against measured cells, insulators' volumes were typically 2% too large with Pr or Nd and 1 to 2% too small with Dy to Tm, against 0.5% too large with Y, La or Lu. Pr's filled 4f level can really lie above the anions' bands, and narrow the gap greatly. Pr₂O₃'s measured optical gap is 3.9 eV (quoted by Boust et al., arXiv:2110.00400), while in our test HSE06 gave 5.3 with Pr's 4f shell frozen.", "Radium has no stable isotope, so this crystal is radioactive.", "The gap in r²SCAN is usually too narrow, unless a real 4f level lies inside it.", "Its values with spin–orbit coupling are our DFT code's without it, plus the changes that VASP finds in r²SCAN, since our DFT code can't add it with our PAW files that hold 4f electrons in the core."], "structure": {"cell": {"a": 10.679, "b": 6.164, "c": 6.19, "beta": 125.33}, "sites": [["Ra", "4i", 0.2495, 0, 0.7483], ["Pr", "2a", 0, 0, 0], ["Nb", "2d", 0, 0.5, 0.5], ["O", "4i", 0.2714, 0, 0.2342], ["O", "8j", 0.0192, 0.2703, 0.2913]], "relaxed_in": "r²SCAN", "before_relaxation": {"source": "a guess, made by putting other elements into another crystal's structure, with its cell estimated from like compounds, by learned potentials and a fit to DFT's volumes", "space_group": "C2/m", "cell": {"a": 10.663, "b": 6.164, "c": 6.212, "beta": 125.18}, "sites": [["Ra", "4i", 0.2485, 0, 0.7414], ["Pr", "2a", 0, 0, 0], ["Nb", "2d", 0, 0.5, 0.5], ["O", "4i", 0.2708, 0, 0.2022], ["O", "8j", 0.0377, 0.2673, 0.3093]]}}, "values": {"formation_energy_eV_per_atom": -3.209, "energy_above_hull_meV_per_atom": 0, "band_gap_eV": 3.45, "gap_is_direct": false, "least_direct_gap_eV": 3.47, "density_g_per_cm3": 7.81, "volume_Å3_per_atom": 16.62, "magnetic_order_without_4f_moments": "none", "formation_energy_with_spin_orbit_eV_per_atom": -3.2, "band_gap_with_spin_orbit_eV": 3.45, "least_direct_gap_with_spin_orbit_eV": 3.46, "dimensions_of_bonding": 3, "is_polar": false, "nearest_neighbours_Å": {"Nb–O": 2.01, "Pr–O": 2.38, "Ra–O": 2.88}, "neighbours": {"Ra": "12 O at 2.88 to 3.32 Å [RaO₁₂ cuboctahedron]", "Pr": "6 O at 2.38 Å [PrO₆ octahedron]", "Nb": "6 O at 2.01 Å [NbO₆ octahedron]", "O1": "1 Nb at 2.01 Å, 1 Pr at 2.38 Å and 4 Ra (1 at 2.88, 2 at 3.10 and 1 at 3.32 Å)", "O2": "1 Nb at 2.01 Å, 1 Pr at 2.38 Å and 4 Ra at 2.96 to 3.23 Å"}, "shortest_distances_of_other_pairs_Å": {"Ra–Nb": 3.77, "Ra–Pr": 3.78}, "lowest_mixture_of_other_formulas": [{"formula": "Ra4Nb2O9", "space_group": "P6_3/m", "share_of_atoms": 0.75, "formation_energy_eV_per_atom": -3.05, "structure_is_by_analogy": true}, {"formula": "Pr2O3", "space_group": "Ia-3", "share_of_atoms": 0.25, "formation_energy_eV_per_atom": -3.548, "structure_is_from": "the Materials Project"}], "energy_above_that_mixture_meV_per_atom": -34}, "notes_on_the_results": {"notes": ["Through its 12 O, Ra shares faces with 6 Ra, 4 Pr and 4 Nb, and corners with 12 Ra. Through its 6 O, Pr shares faces with 8 Ra, and corners with 6 Nb. Through its 6 O, Nb shares faces with 8 Ra, and corners with 6 Pr.", "Another structure of this formula, one built by analogy with a form of Ba₂GdNbO₆, in space group I4/m, is level with the crystal, and has nearly the same volume.", "The relaxed crystal is itself among the listed phases, one built by analogy with a form of Ba₂NdNbO₆.", "No moments survive from a start with parallel spins.", "The band gap is indirect, from the zone-boundary point k = (0.5, 0.5, −0.5) to the zone-boundary point k = (1, 0, 0). The least direct gap lies at the zone-boundary point k = (1, 0, 0). Here k is in the reciprocal axes of the conventional cell.", "In VASP's r²SCAN, the gap with spin–orbit coupling is 3.43 eV, against 3.44 eV without it."]}, "run_times": {"relaxation_and_ground_state": ["Our DFT code, r²SCAN single point, 2 runs (10 atoms): 10 s (6×6×6 k-mesh) and 16 s (60 k-points, spin-polarised) on 4 vCPUs (AMD EPYC).", "Our DFT code, r²SCAN relaxation (10 atoms, 60 k-points, 7 steps): 26 s on 4 vCPUs (AMD EPYC).", "Our DFT code, r²SCAN single point with band energies, 2 runs (10 atoms, 60 k-points): 10 s (bands at 43 k-points) and 12 s (bands at 116 k-points) on 4 vCPUs (AMD EPYC)."]}}